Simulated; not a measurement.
{"material": "amorphous SiO₂/largely crystalline HfO₂ with an oxide layer of 50% Ce and 50% Cs, at 3.6×10¹⁴ cations/cm²", "family": "thinner and thicker dipole layers between amorphous silica and largely crystalline hafnia", "design": {"dopant": "Ce", "codopant": "Cs", "share": 50, "cations": 4}, "added_cations_1e14_per_cm2": {"Ce": 1.81, "Cs": 1.81}, "method": "Learned potentials made this structure. NEP89 quenched the two films, and PET-MAD relaxed them, and then, with every mass set to 25 u, melted the middle of the stack at 5000 K, held it at 3200 K for 4.5 ps, cooled it to 1400 K in 9 ps and then to 100 K, and relaxed it. r²SCAN at 500 eV (PAW, Γ point, dipole correction) then relaxed it for up to 12 steps, towards 0.12 eV/Å. Atoms tagged 0 stayed where the potentials put them, and those tagged 2 moved as one body. The undoped stacks' and crystalline oxides' values were calculated beforehand in the DFT code, with the same PAW files. A threshold shift is the vacuum step of a blank, which is the same stack with a layer of HfO₂, less this stack's. The blank's layer has as many cations as this one. What HSE06 adds to the blank is taken from a blank with eight. No cell was tested for whether bonds still join the silica to the hafnia.", "check_against_measurements": "At this dose the method failed its check. With La, Al and Y, mean shifts from the blank were 0.165 V off, where predicting no shift gives 0.166, though the three came out in the measured order. From the stack with no layer, which wasn't the check's zero, they were 0.05 V off. The measured values were interpolated or scaled from other doses, and the other elements and quantities are unchecked at this one. No measured shift was compared for Ce. No measured shift was compared for Cs.", "limits": "There is no silicon channel, gate metal or fixed charge, and the layer was put at the interface by hand. The potentials have no explicit long-range electrostatics. PET-MAD's energies favour large dipoles more than r²SCAN's do, so it probably exaggerates differences between layers. The slab's free faces can set its gap. The melt's height is fixed by an assumed volume for each oxide, which the added thickness mostly repeats.", "note": "This is one small glass. Its step scatters from glass to glass by 0.6 to 1.2 V, depending on the layer, so only the mean of many is a prediction. A state's shares are as the DFT code divides it among the atoms, and another division would give other shares.", "zero_of_the_shifts": "The blank only adds HfO₂ to HfO₂, which should shift nothing, yet its vacuum step lies 0.21 ± 0.05 V from that of the stack with no layer, for an unknown cause. So the zero of these shifts is unsure by about that much, and those from the blank were mostly more negative than the measured ones.", "threshold_shift_of_all_cells_V": {"mean": -0.886, "standard_error": 0.075, "cells": 119, "mean_from_the_stack_with_no_layer": -0.658}, "r2SCAN": {"vacuum_step_hafnia_less_silica_eV": -2.1, "slab_gap_eV": 0.268, "highest_filled_state_shares": {"O": 0.92, "Si": 0.05, "Hf": 0.0, "Cs": 0.02, "Ce": 0.0}, "lowest_empty_state_shares": {"O": 0.04, "Si": 0.0, "Hf": 0.0, "Cs": 0.0, "Ce": 0.96}, "threshold_shift_V": 1.587, "largest_force_left_eV_per_angstrom": 0.245, "dopants": {"Ce": {"effective_coordination_number": 4.4, "oxygen_bond_angstrom": 2.186, "share_of_its_oxygens_on_Si": 0.58, "share_of_its_oxygens_on_Hf": 0.58}, "Cs": {"effective_coordination_number": 3.77, "oxygen_bond_angstrom": 2.877, "share_of_its_oxygens_on_Si": 1.0, "share_of_its_oxygens_on_Hf": 0.14}}, "Si_O_Si_bridges": 43, "oxygens_on_one_Si": 10, "O_O_bonds": 0}, "structure_from_the_learned_potentials": {"cell_angstrom": [10.5, 10.5, 28.0], "elements": "O O O Si O O Si O O Si Si Si O O Si Si O Si O Si O Si Si Si O O Si O Si O O O Si Si O O Si O O Si O O Si O O O O O O O O O O Si O Si Si O O Si O O O O O O O O Si O O O O Hf Hf O O O O O O O O Hf Hf O O Hf O O O Hf O O O O Hf Hf O O O O Hf O Hf O O O Hf O Hf Hf O O O O O Hf Hf Hf O O O Hf Hf O O Hf O Hf O O O Hf O Hf O O O O Hf O Hf O Cs O O Cs Ce O O O Ce", "tags": "011011110011110001000010000011011101011110111101000011001110011110001010212112212221211212111111112222111222212212111221122122111222221121122211111111111", "positions_angstrom": [[9.99, 1.163, 5.212], [7.003, 1.334, 10.667], [7.055, 9.043, 15.597], [6.334, 0.602, 7.002], [10.263, 8.266, 9.148], [6.921, 7.424, 12.413], [9.422, 3.332, 15.982], [0.625, 9.844, 11.016], [8.33, 4.993, 7.705], [7.31, 4.896, 8.969], [0.282, 1.865, 9.144], [4.561, 8.642, 9.777], [8.368, 9.526, 10.457], [0.631, 5.421, 9.885], [10.016, 8.405, 7.593], [2.273, 7.023, 6.822], [2.165, 5.665, 5.924], [0.096, 7.765, 13.131], [5.89, 4.426, 8.288], [10.462, 2.546, 6.001], [2.137, 4.033, 7.994], [7.879, 7.685, 5.779], [1.128, 4.312, 11.021], [8.198, 4.75, 6.088], [9.816, 9.944, 7.092], [5.176, 10.099, 6.45], [4.969, 8.501, 6.672], [7.59, 0.715, 5.984], [8.317, 2.356, 10.719], [7.055, 6.174, 9.935], [8.616, 7.689, 7.216], [0.729, 2.907, 10.356], [0.174, 5.006, 14.03], [9.874, 8.924, 10.556], [2.608, 6.528, 8.347], [7.839, 3.711, 9.911], [9.007, 10.452, 5.767], [2.746, 0.828, 11.53], [2.728, 4.599, 10.543], [7.059, 10.379, 9.98], [0.877, 4.493, 12.622], [3.49, 7.952, 6.228], [6.128, 6.587, 11.191], [9.919, 7.766, 11.674], [9.313, 1.488, 9.701], [10.248, 5.592, 19.138], [8.546, 9.016, 5.015], [8.007, 3.01, 16.735], [6.987, 0.029, 8.367], [0.841, 7.789, 6.872], [8.214, 6.169, 5.245], [1.482, 3.083, 5.641], [5.675, 9.649, 10.399], [6.008, 6.578, 13.527], [6.249, 7.796, 5.934], [5.566, 3.624, 6.89], [2.101, 5.217, 9.127], [9.959, 8.867, 14.141], [1.458, 0.752, 9.11], [2.477, 4.132, 6.409], [10.492, 2.224, 7.584], [8.816, 2.625, 12.159], [4.774, 7.279, 10.646], [3.065, 9.245, 9.852], [5.633, 5.463, 12.34], [5.664, 2.043, 7.202], [4.088, 3.887, 6.261], [4.992, 8.235, 8.261], [2.074, 10.456, 10.431], [6.736, 4.058, 5.841], [9.855, 6.387, 13.741], [9.41, 3.754, 5.658], [3.542, 0.28, 20.971], [9.025, 0.248, 18.882], [2.13, 5.536, 21.456], [2.229, 7.302, 17.259], [2.365, 0.145, 17.364], [8.751, 2.038, 22.935], [8.753, 9.034, 22.937], [2.401, 5.584, 19.256], [1.015, 0.287, 21.17], [6.266, 3.788, 21.171], [0.693, 9.037, 22.982], [5.742, 5.719, 16.782], [10.046, 0.286, 22.563], [4.848, 5.631, 18.697], [10.155, 7.414, 17.155], [2.131, 9.036, 21.456], [1.679, 7.596, 13.339], [8.752, 5.538, 22.938], [4.886, 2.054, 19.108], [8.932, 3.88, 18.906], [4.883, 9.03, 19.081], [5.156, 0.344, 17.26], [5.372, 3.701, 17.248], [7.684, 5.428, 19.306], [3.735, 7.335, 18.803], [6.369, 1.958, 17.677], [8.794, 7.281, 20.978], [3.501, 9.034, 22.929], [8.794, 0.282, 20.98], [0.692, 2.037, 22.984], [1.09, 5.523, 17.58], [2.351, 8.983, 19.328], [0.982, 8.976, 17.824], [6.267, 0.289, 21.17], [3.541, 3.784, 20.973], [1.013, 3.786, 21.168], [4.794, 7.286, 22.558], [7.429, 7.133, 17.364], [7.382, 9.038, 21.463], [2.129, 2.038, 21.455], [1.228, 5.363, 15.242], [5.94, 2.037, 22.984], [9.884, 4.449, 17.097], [2.166, 3.723, 17.487], [7.629, 0.297, 17.498], [4.794, 0.286, 22.556], [10.046, 3.786, 22.562], [1.158, 1.796, 17.613], [10.135, 2.124, 18.9], [1.016, 7.286, 21.17], [6.267, 7.288, 21.172], [3.785, 3.804, 18.798], [4.794, 3.786, 22.557], [5.941, 5.536, 22.985], [10.38, 0.073, 17.374], [6.333, 9.108, 17.546], [4.183, 5.422, 15.603], [7.381, 2.038, 21.462], [3.499, 2.035, 22.926], [3.501, 5.538, 22.927], [0.694, 5.535, 22.982], [10.046, 7.286, 22.562], [7.61, 8.973, 19.26], [8.874, 7.19, 18.876], [3.543, 7.282, 20.971], [2.403, 1.952, 19.316], [6.783, 6.101, 14.881], [8.791, 3.785, 20.98], [7.382, 5.537, 21.464], [5.941, 9.039, 22.984], [3.787, 0.286, 18.85], [7.608, 2.183, 19.309], [4.78, 2.589, 12.135], [4.856, 7.593, 16.985], [0.096, 2.251, 15.973], [0.445, 1.209, 13.281], [3.032, 6.98, 14.948], [9.474, 4.028, 14.533], [4.736, 7.494, 13.886], [10.112, 8.929, 19.258], [8.508, 7.751, 15.336]]}, "structure_after_r2SCAN": {"cell_angstrom": [10.5, 10.5, 28.0], "elements": "O O O Si O O Si O O Si Si Si O O Si Si O Si O Si O Si Si Si O O Si O Si O O O Si Si O O Si O O Si O O Si O O O O O O O O O O Si O Si Si O O Si O O O O O O O O Si O O O O Hf Hf O O O O O O O O Hf Hf O O Hf O O O Hf O O O O Hf Hf O O O O Hf O Hf O O O Hf O Hf Hf O O O O O Hf Hf Hf O O O Hf Hf O O Hf O Hf O O O Hf O Hf O O O O Hf O Hf O Cs O O Cs Ce O O O Ce", "tags": "011011110011110001000010000011011101011110111101000011001110011110001010212112212221211212111111112222111222212212111221122122111222221121122211111111111", "positions_angstrom": [[9.99, 1.163, 5.212], [6.942, 1.332, 10.659], [5.909, 8.528, 15.261], [6.334, 0.602, 7.002], [10.224, 8.256, 9.154], [6.4, 7.002, 12.627], [8.427, 2.959, 15.626], [0.568, 9.757, 11.042], [8.33, 4.993, 7.705], [7.31, 4.896, 8.969], [0.224, 1.798, 9.118], [4.514, 8.616, 9.757], [8.296, 9.534, 10.467], [0.401, 5.346, 9.659], [10.016, 8.405, 7.593], [2.273, 7.023, 6.822], [2.165, 5.665, 5.924], [-0.606, 7.672, 13.216], [5.89, 4.426, 8.288], [10.462, 2.546, 6.001], [2.137, 4.033, 7.994], [7.879, 7.685, 5.779], [0.844, 4.326, 10.899], [8.198, 4.75, 6.088], [9.816, 9.944, 7.092], [5.176, 10.099, 6.45], [4.969, 8.501, 6.672], [7.59, 0.715, 5.984], [8.285, 2.318, 10.674], [7.054, 6.183, 9.943], [8.616, 7.689, 7.216], [0.668, 2.846, 10.308], [-0.616, 4.743, 13.79], [9.788, 8.901, 10.545], [2.608, 6.528, 8.347], [7.85, 3.721, 9.93], [9.007, 10.452, 5.767], [2.708, 0.714, 11.519], [2.456, 4.73, 10.61], [6.995, 10.375, 9.968], [0.338, 4.513, 12.455], [3.49, 7.952, 6.228], [5.954, 6.384, 11.1], [9.668, 7.718, 11.638], [9.233, 1.442, 9.626], [9.232, 5.091, 18.87], [8.546, 9.016, 5.015], [6.982, 2.603, 16.339], [6.987, 0.029, 8.367], [0.841, 7.789, 6.872], [8.214, 6.169, 5.245], [1.482, 3.083, 5.641], [5.615, 9.631, 10.404], [5.276, 5.894, 13.286], [6.249, 7.796, 5.934], [5.566, 3.624, 6.89], [1.979, 5.235, 9.094], [8.943, 8.653, 14.089], [1.374, 0.66, 9.112], [2.477, 4.132, 6.409], [10.492, 2.224, 7.584], [8.868, 2.51, 12.098], [4.693, 7.223, 10.581], [3.005, 9.179, 9.815], [5.396, 5.013, 11.881], [5.664, 2.043, 7.202], [4.088, 3.887, 6.261], [4.992, 8.235, 8.261], [2.01, 10.367, 10.414], [6.736, 4.058, 5.841], [9.179, 6.204, 13.57], [9.41, 3.754, 5.658], [2.521, -0.231, 20.647], [8.022, -0.245, 18.56], [1.108, 5.026, 21.132], [1.285, 6.809, 17.005], [1.361, -0.316, 17.012], [7.729, 1.528, 22.612], [7.731, 8.523, 22.613], [1.396, 5.069, 18.956], [-0.007, -0.223, 20.847], [5.244, 3.278, 20.847], [-0.329, 8.527, 22.659], [4.883, 5.174, 16.643], [9.025, -0.224, 22.239], [3.849, 5.125, 18.471], [9.209, 6.893, 16.856], [1.109, 8.526, 21.133], [0.908, 7.727, 13.734], [7.73, 5.028, 22.614], [3.88, 1.52, 18.806], [7.938, 3.392, 18.587], [3.871, 8.533, 18.766], [4.152, -0.162, 16.947], [4.401, 3.185, 17.038], [6.641, 4.918, 18.918], [2.741, 6.828, 18.522], [5.375, 1.442, 17.372], [7.772, 6.771, 20.655], [2.479, 8.524, 22.605], [7.773, -0.228, 20.656], [-0.329, 1.527, 22.66], [0.106, 5.053, 17.288], [1.335, 8.507, 19.001], [-0.018, 8.491, 17.471], [5.245, -0.221, 20.847], [2.52, 3.273, 20.649], [-0.008, 3.276, 20.844], [3.773, 6.776, 22.234], [6.489, 6.698, 17.035], [6.361, 8.527, 21.14], [1.107, 1.527, 21.132], [0.383, 4.96, 15.072], [4.919, 1.526, 22.66], [8.905, 3.976, 16.824], [1.176, 3.218, 17.174], [6.647, -0.218, 17.153], [3.772, -0.225, 22.233], [9.025, 3.276, 22.238], [0.124, 1.326, 17.278], [9.123, 1.637, 18.585], [-0.006, 6.776, 20.846], [5.246, 6.778, 20.849], [2.78, 3.285, 18.492], [3.773, 3.276, 22.233], [4.919, 5.026, 22.661], [9.38, -0.396, 17.07], [5.328, 8.609, 17.253], [3.307, 4.838, 15.476], [6.359, 1.527, 21.139], [2.478, 1.524, 22.603], [2.48, 5.028, 22.604], [-0.328, 5.025, 22.659], [9.025, 6.775, 22.238], [6.605, 8.483, 18.953], [7.914, 6.7, 18.543], [2.522, 6.772, 20.648], [1.38, 1.445, 18.991], [5.88, 5.403, 14.707], [7.77, 3.275, 20.656], [6.36, 5.027, 21.141], [4.919, 8.528, 22.66], [2.759, -0.212, 18.519], [6.607, 1.66, 18.98], [4.841, 2.058, 12.5], [3.911, 7.046, 16.702], [-0.962, 1.814, 15.642], [0.506, 1.064, 13.28], [2.294, 6.478, 14.826], [8.598, 3.864, 14.29], [3.839, 6.579, 13.396], [9.117, 8.441, 18.919], [7.444, 7.347, 14.93]]}, "run_times": ["melt and quench of 2 cells with the learned potential PET-MAD, 64 runs (153 atoms): 3,071 to 5,132 s each on 4 vCPUs (AMD EPYC, Intel Xeon).", "r²SCAN relaxation, 125 runs (153 atoms): 310 to 4,930 s each on 16 vCPUs (AMD EPYC, Intel Xeon).", "HSE06 single point, 4 runs (153 atoms): 398 to 984 s each on 16 vCPUs (AMD EPYC, Intel Xeon).", "r²SCAN relaxation, with no result as it passed its time limit: 21,604 s on 16 vCPUs (AMD EPYC)."]}